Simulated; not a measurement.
{"formula": "Cs2ZnSn", "space_group": "Cmcm", "property": "relaxed structure and formation energy", "method": {"name": "r²SCAN", "program": "dft", "known_error": "On alloys and other crystals with few anions or none in our tests, it missed measured formation enthalpies by 0.05 eV per atom and volumes by 1.5% on average. Its competing phases and elements may have used any of our builds. Put on one zero, their energies agreed within 0.13 meV per atom in nine of ten, but about one magnetic run in fifty ended in another state."}, "notes": ["A learned potential took the relaxation's first steps, and DFT finished it. No distortion of lower symmetry was looked for, except any that an order of spins or orbitals brings, so the crystal may be unstable against one.", "The values with spin–orbit coupling rest on a further run, with no atom moved. All the others leave it out.", "The hull is built from a list of measured and predicted phases of these elements, in the same method. Most of those were relaxed by a learned potential and then loosely by DFT, which in a few left the potential's cell as it was.", "The formation energy is relative to bcc Cs, hcp Zn and grey Sn.", "Our list of phases has no other structure of this formula, so none was compared."], "values": {"formation_energy_eV_per_atom": -0.258, "energy_above_hull_meV_per_atom": 0, "cohesive_energy_eV_per_atom": 1.78, "band_gap_eV": 0.87, "gap_is_direct": true, "least_direct_gap_eV": 0.87, "density_g_per_cm3": 4.23, "volume_Å3_per_atom": 44.13, "magnetic_order": "none", "formation_energy_with_spin_orbit_eV_per_atom": -0.259, "band_gap_with_spin_orbit_eV": 0.88, "least_direct_gap_with_spin_orbit_eV": 0.88, "dimensions_of_bonding": 3, "is_polar": false, "nearest_neighbours_Å": {"Zn–Sn": 2.58, "Cs–Zn": 3.86}, "neighbours": {"Cs": "2 Zn at 3.86 Å, 7 Cs at 3.97 to 4.62 Å and 4 Sn (1 at 4.09, 1 at 4.10 and 2 at 4.16 Å)", "Zn": "2 Sn at 2.58 Å (180° apart), 2 Zn at 3.54 Å and 4 Cs at 3.86 Å", "Sn": "2 Zn at 2.58 Å (87° apart) and 8 Cs (2 at 4.09, 2 at 4.10 and 4 at 4.16 Å)"}, "lowest_mixture_of_other_formulas": [{"formula": "CsSn", "space_group": "P-43n", "share_of_atoms": 0.5, "formation_energy_eV_per_atom": -0.419, "structure_is_from": "the Materials Project"}, {"formula": "CsZn3", "space_group": "R-3m", "share_of_atoms": 0.333, "formation_energy_eV_per_atom": -0.048, "structure_is_from": "Alexandria"}, {"formula": "Cs", "share_of_atoms": 0.167}], "energy_above_that_mixture_meV_per_atom": -33}, "structure": {"cell": {"a": 12.083, "b": 8.257, "c": 7.077}, "sites": [["Cs", "8g", 0.1645, 0.3384, 0.25], ["Zn", "4a", 0, 0, 0], ["Sn", "4c", 0, 0.7727, 0.25]], "relaxed_in": "r²SCAN", "before_relaxation": {"source": "a calculated one from the Open Quantum Materials Database", "space_group": "Cmcm", "cell": {"a": 12.107, "b": 8.342, "c": 7.129}, "sites": [["Cs", "8g", 0.1656, 0.3386, 0.25], ["Zn", "4a", 0, 0, 0], ["Sn", "4c", 0, 0.7691, 0.25]]}}, "notes_on_the_results": {"notes": ["The relaxed crystal is itself among the listed phases, one from OQMD.", "No moments survive from a start with parallel spins.", "The band gap is direct, at Γ.", "At its size, the gap in r²SCAN is typically 20 to 40% too narrow, by our tests, and can be under half the real one."]}, "run_times": {"relaxation_and_ground_state": ["The learned potential PET-MAD, first guess at the structure, which DFT may not use (8 atoms): 12 s on 4 vCPUs (AMD EPYC).", "r²SCAN single point, 3 runs (8 atoms): from 11 s (128 k-points) to 12 s (36 k-points, spin-polarised) on 4 vCPUs, summing to 34 s.", "r²SCAN relaxation (8 atoms, 60 k-points, 6 steps): 26 s on 4 vCPUs (AMD EPYC).", "r²SCAN relaxation (8 atoms, 120 k-points, 2 steps): 10 s on 16 vCPUs (AMD EPYC).", "r²SCAN single point with band energies (8 atoms, 72 k-points, bands at 84 k-points): 9 s on 16 vCPUs (AMD EPYC).", "r²SCAN single point with band energies (8 atoms, 72 k-points, bands at 13 k-points): 14 s on 4 vCPUs (Intel Xeon).", "r²SCAN+SOC single point with band energies (8 atoms, 36 k-points, bands at 11 k-points): 10 s on 16 vCPUs (AMD EPYC).", "Together these used 13 vCPU-minutes."]}}